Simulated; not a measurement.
{"formula": "Sr2UAmO6", "space_group": "P2_1/c", "property": "electric field gradients and quadrupole couplings", "method": {"name": "r²SCAN+U (U = 1 eV on uranium)", "program": "dft", "known_error": "In our tests on 74 crystals, none a known magnet or with a U, 83 quadrupole couplings lay typically 10% from the measured ones, but small ones can be far off, and in four salts with nearly degenerate d orbitals Fe's Mössbauer splittings were mostly 1.6 to 3 times too large."}, "notes": ["The gradients are for atoms at rest. Vzz is the tensor's principal value of largest size. A coupling is the size of eQVzz/h, for the isotope's tabulated quadrupole moment Q (Stone, IAEA, INDC(NDS)-0833, 2021). A site's number counts its element's sites in the structure's order.", "Spin–orbit coupling is left out, which can move the gradients at and beside U and Am. In our tests it moved some heavy elements' by next to nothing, and Bi's in Bi₂Se₃ by over half.", "The gradients are those of the magnetic state, whose order, uneven filling of the orbitals or slight distortion can give a site a gradient or an asymmetry that the structure's symmetry forbids. Where it makes a site's atoms differ, the largest is given. An NQR line leaves out the hyperfine field of that order, which would split it.", "The remaining notes are on the crystal's structure and ground state.", "Nearly all the compounds of Am from which the hull is built are copies of like elements' compounds, so a missing competing phase is likelier than usual.", "A partly filled 5f shell has several states in r²SCAN, and a calculation can end in one that is up to 0.1 eV per atom above the lowest, with another gap and another ranking of the magnetic orders. In our tests against measurement, r²SCAN bound trivalent americium too weakly, by about 0.8 eV for each Am atom, and tetravalent by 0.4. So it can make americium divalent where it really isn't.", "The ground state's moments on uranium and americium are the spins alone, without the orbital moments that spin–orbit coupling brings. The real moments on uranium and americium, and their order, may be quite different, or they may vanish.", "r²SCAN puts the filled 5f levels of americium too high and the empty ones too low, so the real gap may be much wider than r²SCAN's, as it was by 1.5 to 2 eV in our tests of three dioxides.", "The ground state's two gaps alone don't show whether spin–orbit coupling has inverted the bands.", "With spin–orbit coupling a gap in r²SCAN+U is usually too narrow, unless the bands are inverted, so it needn't be nearer the real one than the gap without.", "r²SCAN+U can choose the wrong magnetic order, or give one to a crystal that really has none."], "caution": "Some of these results are doubtful; see the notes after them.", "values": {"sites": {"Sr": {"Vzz_1e21_V_per_m2": -6.01, "asymmetry": 0.52, "isotope": "87Sr", "quadrupole_coupling_size_MHz": 44.3, "highest_NQR_line_MHz": 7.23}, "U": {"Vzz_1e21_V_per_m2": null}, "Am": {"Vzz_1e21_V_per_m2": null}, "O1": {"Vzz_1e21_V_per_m2": 0.34, "asymmetry": 0.8, "Vzz_axis": "at 34° to its shortest bond (to U)", "isotope": "17O", "quadrupole_coupling_size_MHz": 0.214, "highest_NQR_line_MHz": 0.058}, "O2": {"Vzz_1e21_V_per_m2": -1.04, "asymmetry": 0.85, "Vzz_axis": "at 89° to its shortest bond (to U)", "isotope": "17O", "quadrupole_coupling_size_MHz": 0.643, "highest_NQR_line_MHz": 0.174}, "O3": {"Vzz_1e21_V_per_m2": 1.04, "asymmetry": 0.13, "Vzz_axis": "at 85° to its shortest bond (to U)", "isotope": "17O", "quadrupole_coupling_size_MHz": 0.645, "highest_NQR_line_MHz": 0.193}}}, "structure": {"cell": {"a": 6.02, "b": 6.167, "c": 10.484, "beta": 125.22}, "sites": [["Sr", "4e", 0.2648, 0.0465, 0.7519], ["U", "2a", 0, 0, 0], ["Am", "2d", 0.5, 0, 0.5], ["O", "4e", 0.1306, 0.0502, 0.2397], ["O", "4e", 0.2564, 0.7138, 0.0652], ["O", "4e", 0.3397, 0.1924, 0.0527]], "relaxed_in": "r²SCAN+U (U = 1 eV on uranium)", "starting_structure": "a guess, made by putting other elements into another crystal's structure, with its cell estimated from like compounds, by learned potentials and a fit to DFT's volumes"}, "ground_state": {"method": "r²SCAN+U", "program": "dft", "energy_above_hull_meV_per_atom": 0, "magnetic_order": "ferromagnetic"}, "notes_on_the_results": {"notes": ["In 10²¹ V/m², Vzz comes out as +13.2 (asymmetry 0.25) at U and +18.9 (asymmetry 0.31) at Am. That isn't given as a value, since the f shell may be partly filled, and this calculation can't be relied on for which of its orbitals are filled.", "By Löwdin's projections, O1's p orbital along the axis of Vzz holds 1.60 electrons, and the two across it 1.64 each on average; O2's p orbital along the axis of Vzz holds 1.65 electrons, and the two across it 1.61 each on average; O3's p orbital along the axis of Vzz holds 1.63 electrons, and the two across it 1.61 each on average. These counts move charge from anions to cations, so they compare only between sites with like neighbours, and to about 0.03 electron. In our tests an imbalance of under 0.2 electron followed the gradient poorly.", "Where the asymmetry is near 1, Vzz's sign and axis say little.", "The remaining notes are on the crystal's structure and ground state.", "The electrons with a U may settle in several states, and this is the lowest that a search found in this cell."]}, "run_times": {"this_property": ["r²SCAN+U single point with electric field gradients (20 atoms, 120 k-points, spin-polarised): 88 s on 16 vCPUs (Intel Xeon).", "r²SCAN+U single point (20 atoms, 120 k-points, spin-polarised): 1.8 min on 16 vCPUs (Intel Xeon).", "Together these used 53 vCPU-minutes."]}}